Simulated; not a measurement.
{"material": "amorphous Fe₆₇Co₁₈Nb₈P₇", "nominal_atomic_percent": {"Co": 18.0, "Fe": 67.0, "Nb": 8.0, "P": 7.0}, "how_its_cells_were_made": "The learned potential PET-OMat-S 1.0 cooled 4 melts of about 100 atoms (starting temperature 1700 to 2100 K) at 19 to 180 K/ps, with its pressure corrected to DFT's, to 45% of their starting temperature, and then to 300 K in a few ps. VASP, in r²SCAN at one k-point, with collinear spin from a ferromagnetic start, then relaxed each glass's atoms and volume at 0 K. So fast a quench leaves more disorder than a real glass has, and the composition may really crystallise or unmix.", "cell": "Number 1 of 4. One cell's values scatter about the glass's.", "atoms_in_the_cell": {"Co": 17, "Fe": 65, "Nb": 8, "P": 7}, "structure": {"method": "A learned potential's quench, relaxed in r²SCAN by VASP.", "cubic_cell_side_angstrom": 10.608, "positions_angstrom": {"Co": [[6.23, 3.88, 4.85], [8.4, 2.81, 5.55], [6.25, 1.62, 5.33], [10.24, 2.37, 3.86], [9.5, 9.8, 6.61], [2.17, 5.65, 1.67], [9.63, 2.52, 1.5], [8.64, 0.49, 4.84], [7.73, 3.64, 1.26], [3.44, 9.48, 7.48], [1.26, 9.72, 6.34], [8.13, 9.61, 8.62], [8.44, 1.36, 9.91], [2.49, 3.19, 3.02], [10.41, 1.71, 6.16], [8.97, 3.33, 7.8], [3.69, 10.3, 5.3]], "Fe": [[10.22, 9.17, 4.21], [8.82, 5.83, 1.82], [7.61, 2.11, 3.35], [5.65, 0.5, 3.36], [7.83, 1.1, 7.39], [9.84, 6.38, 4.09], [4.22, 3.44, 6.7], [9.39, 4.63, 10.01], [1.24, 1.63, 1.76], [1.88, 7.69, 7.84], [5.74, 9.47, 8.38], [1.68, 10.0, 8.92], [7.66, 5.54, 8.41], [8.36, 8.22, 5.31], [8.62, 4.22, 3.62], [10.31, 5.71, 7.89], [9.39, 8.42, 1.91], [1.34, 0.77, 4.45], [2.98, 8.36, 1.82], [10.49, 8.67, 8.48], [5.12, 0.97, 7.22], [6.21, 0.85, 9.64], [4.28, 7.2, 8.06], [0.88, 7.32, 2.74], [0.37, 7.28, 5.96], [4.61, 2.47, 9.08], [7.74, 9.71, 0.4], [1.08, 8.18, 0.17], [10.37, 0.78, 8.22], [1.79, 3.21, 5.28], [9.39, 0.38, 2.55], [5.09, 2.74, 2.89], [7.13, 3.27, 9.51], [5.28, 5.69, 6.39], [5.49, 3.61, 0.64], [2.46, 10.34, 0.58], [5.99, 7.19, 4.67], [2.25, 5.27, 6.83], [6.97, 5.57, 0.12], [6.17, 7.61, 9.77], [6.72, 7.55, 7.32], [3.47, 8.4, 9.89], [6.9, 1.32, 1.25], [6.73, 9.92, 5.78], [3.25, 7.21, 5.64], [0.97, 9.8, 2.34], [3.23, 0.28, 2.87], [4.16, 1.53, 0.89], [3.9, 0.24, 9.36], [3.16, 3.76, 0.26], [1.95, 1.76, 9.84], [1.73, 5.72, 4.43], [3.84, 6.73, 3.29], [4.37, 6.47, 0.61], [6.81, 7.65, 1.49], [7.42, 9.52, 3.11], [4.74, 8.92, 3.64], [0.68, 3.46, 7.89], [10.4, 4.38, 5.64], [0.85, 3.84, 0.54], [3.88, 1.96, 4.84], [6.58, 3.42, 7.19], [2.17, 8.79, 4.22], [3.95, 4.63, 4.6], [0.38, 4.38, 2.9]], "Nb": [[1.97, 5.88, 9.55], [8.91, 7.39, 10.09], [2.41, 1.36, 7.15], [5.03, 5.05, 8.95], [10.34, 10.43, 0.1], [6.28, 5.31, 2.8], [8.03, 5.51, 5.91], [5.15, 9.67, 1.01]], "P": [[4.02, 4.66, 2.18], [0.16, 6.12, 0.75], [10.34, 2.41, 9.86], [4.99, 8.54, 6.2], [8.94, 7.48, 7.4], [2.82, 3.68, 8.55], [7.86, 7.16, 3.43]]}}, "density": {"method": "The volume that VASP's r²SCAN gave after the learned potential's quench.", "known_error": "Against 31 measured amorphous metals it was 3% high on average, and its root-mean-square error in a change was 9%.", "g_per_cm3": 7.78}}